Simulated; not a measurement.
{"formula": "Sr6Ag2NS", "space_group": "P2_1/c", "property": "electric field gradients and quadrupole couplings", "method": {"name": "r²SCAN+rVV10", "program": "dft", "known_error": "In our tests on 74 crystals, none a known magnet or with a U, 83 quadrupole couplings lay typically 10% from the measured ones, but small ones can be far off, and in four salts with nearly degenerate d orbitals Fe's Mössbauer splittings were mostly 1.6 to 3 times too large."}, "notes": ["The gradients are for atoms at rest. Vzz is the tensor's principal value of largest size. A coupling is the size of eQVzz/h, for the isotope's tabulated quadrupole moment Q (Stone, IAEA, INDC(NDS)-0833, 2021). A site's number counts its element's sites in the structure's order.", "The gradients are those of the magnetic state, whose order, uneven filling of the orbitals or slight distortion can give a site a gradient or an asymmetry that the structure's symmetry forbids. Where it makes a site's atoms differ, the largest is given. An NQR line leaves out the hyperfine field of that order, which would split it."], "caution": "Some of these results are doubtful; see the notes after them.", "structure": {"cell": {"a": 7.437, "b": 7.812, "c": 12.999, "beta": 124.49}, "sites": [["Sr", "4e", 0.1443, 0.0205, 0.2342], ["Sr", "4e", 0.2267, 0.7165, 0.0458], ["Sr", "4e", 0.3314, 0.1854, 0.0448], ["Ag", "4e", 0.2742, 0.0664, 0.7495], ["N", "2a", 0, 0, 0], ["S", "2d", 0.5, 0, 0.5]], "relaxed_in": "r²SCAN+rVV10", "starting_structure": "a calculated one from the Alexandria database"}, "values": {"sites": {"Sr1": {"Vzz_1e21_V_per_m2": -12.2, "asymmetry": 0.14, "isotope": "87Sr", "quadrupole_coupling_size_MHz": 89.9, "highest_NQR_line_MHz": 15.0}, "Sr2": {"Vzz_1e21_V_per_m2": -11.4, "asymmetry": 0.14, "isotope": "87Sr", "quadrupole_coupling_size_MHz": 84.4, "highest_NQR_line_MHz": 14.0}, "Sr3": {"Vzz_1e21_V_per_m2": -11.4, "asymmetry": 0.1, "isotope": "87Sr", "quadrupole_coupling_size_MHz": 83.7, "highest_NQR_line_MHz": 13.9}, "Ag": {"Vzz_1e21_V_per_m2": -4.13, "asymmetry": 0.55}, "N": {"Vzz_1e21_V_per_m2": -0.47, "asymmetry": 0.6, "Vzz_axis": "towards a neighbouring Sr", "isotope": "14N", "quadrupole_coupling_size_MHz": 0.234, "highest_NQR_line_MHz": 0.211}, "S": {"Vzz_1e21_V_per_m2": -0.48, "asymmetry": 0.6, "isotope": "33S", "quadrupole_coupling_size_MHz": 0.808, "highest_NQR_line_MHz": 0.427}}}, "ground_state": {"method": "r²SCAN+rVV10", "program": "dft", "energy_above_hull_meV_per_atom": 88, "magnetic_order": "ferromagnetic", "kind_of_order_is_decided_in_this_method": false}, "notes_on_the_results": {"notes": ["At N, a coarser mesh of k-points changes the gradient by 7%.", "By Löwdin's projections, N's p orbital along the axis of Vzz holds 1.43 electrons, and the two across it 1.41 each on average. These counts move charge from anions to cations, so they compare only between sites with like neighbours, and to about 0.03 electron. In our tests an imbalance of under 0.2 electron followed the gradient poorly.", "At Sr1, Sr2, Sr3, Ag and S, a coarser mesh of k-points may change the gradient by up to a quarter, or by 0.04 × 10²¹ V/m² where it is small.", "The remaining notes are on the crystal's structure and ground state.", "The magnetic order is undecided, since a rougher run with opposed spins, which are slight within the atomic spheres, ended near or below parallel spins and wasn't followed up. DFT often gives a metal weak moments that the real one lacks, so this one's may not be real."]}, "run_times": {"this_property": ["r²SCAN+rVV10 single point with electric field gradients, 2 runs (20 atoms, spin-polarised): 3.7 min (288 k-points) and 4.5 min (150 k-points) on 16 vCPUs.", "r²SCAN+rVV10 single point (20 atoms, 150 k-points, spin-polarised): 3.3 min on 16 vCPUs (Intel Xeon).", "Together these used 3.0 vCPU-hours."]}}